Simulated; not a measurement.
{"formula": "TiV2Pd8", "space_group": "C2/m", "property": "orbital make-up of the electronic states", "method": {"name": "r²SCAN, with Löwdin's projections of the states", "program": "our DFT code", "known_error": "In our tests on 61 crystals, our DFT code and VASP agreed within 0.05 eV on a centre and 1 point on a share nine times in ten, but another choice of orbitals often changes a share by 10 to 60% of itself, and typically moves a centre by 0.1 eV, or by 0.3 for an early metal's d and 0.7 for a metal's p."}, "notes": ["Our DFT code projects the states on free atoms' orbitals, made orthogonal by Löwdin's method, and our own script averages over energy, so counts and shares are approximate.", "A shell's centre is the mean energy of the middle 80% of its filled states, over all its element's atoms, and its marks are the means around their 10% and 90% points. Its count includes its share of the bonds, so a formally empty shell has one too.", "Energies are from the Fermi level, and states are counted down to −12 eV, or −17 for Ti 3d and V 3d. A shell may have gaps between its marks, so its centre is a mean and needn't be a level. Weight in a distant band can pull a mark far out, and the centre too.", "Densities of states are of both spins, and are converged to about 5%, except beside narrow peaks and in dips. Those at the Fermi level are averaged over about 0.1 eV, so beside a steep edge they take in its tail.", "The rest of the states lies in shells that aren't named, such as most elements' outer s, or in no orbital, as between the atoms. Most metals' empty p shells aren't projected on, so their neighbours' counts and shares take in part of that weight.", "The remaining notes are on the crystal's structure and ground state.", "A non-collinear magnetic order, of which none was calculated, may be lower.", "r²SCAN can give a metal moments that are too large, or that the real one lacks, and can choose the wrong order."], "values": {"filled_shells": {"Ti 3d": {"electrons_per_atom": 2.6, "centre_eV": -2.45, "lower_mark_eV": -5.0, "upper_mark_eV": -0.3}, "V 3d": {"electrons_per_atom": 3.7, "centre_eV": -1.81, "lower_mark_eV": -4.6, "upper_mark_eV": -0.2}, "Pd 4d": {"electrons_per_atom": 9.3, "centre_eV": -3.23, "lower_mark_eV": -5.0, "upper_mark_eV": -1.3}}, "states_at_the_fermi_level_per_eV_per_atom": 0.76, "mean_states_per_eV_per_atom_in_ranges_from_the_fermi_level": {"−1.5 to 0 eV": 0.98, "−0.3 to 0 eV": 0.83, "0 to 0.3 eV": 0.78, "0 to 1.5 eV": 0.83}, "shares_at_the_fermi_level_percent": {"V 3d": 40, "Pd 4d": 33, "Ti 3d": 11, "the rest": 16}, "states_at_the_fermi_level_per_eV_per_atom_of_its_element": {"Ti 3d": 0.91, "V 3d": 1.68, "Pd 4d": 0.34}}, "structure": {"cell": {"a": 13.945, "b": 3.917, "c": 6.178, "beta": 106.41}, "sites": [["Ti", "2a", 0, 0, 0], ["V", "4i", 0.2765, 0, 0.3554], ["Pd", "4i", 0.0981, 0, 0.4539], ["Pd", "4i", 0.1805, 0, 0.9172], ["Pd", "4i", 0.3595, 0, 0.8087], ["Pd", "4i", 0.4557, 0, 0.2685]], "relaxed_in": "r²SCAN", "starting_structure": "a calculated one from the Alexandria database"}, "ground_state": {"method": "r²SCAN", "program": "our DFT code", "energy_above_hull_meV_per_atom": 45, "magnetic_order": "antiferromagnetic"}, "notes_on_the_results": {"notes": ["Within 1.5 eV of the Fermi level the density of states, per eV and atom and averaged over about 0.1 eV, is highest (1.35) at −1.45 eV. Within 1.5 eV of the Fermi level it is lowest (0.70) at +0.40 eV."]}, "run_times": {"this_property": ["Our DFT code, r²SCAN single point with density of states (22 atoms, 6×6×6 k-mesh, 1,100-point k-mesh for the density of states, spin-polarised): 12 min on 16 vCPUs (Intel Xeon)."]}}